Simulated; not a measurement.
{"material": "LaAl₀.₅Sc₀.₅O₃/NaNbO₃ on LaAl₀.₅Sc₀.₅O₃(001)", "family": "junctions of perovskite oxides", "design": {"substrate": "LaAl0.5Sc0.5O3", "face": "001", "first": "LaAl0.5Sc0.5O3", "second": "NaNbO3"}, "junction": "LaAl₀.₅Sc₀.₅O₃/NaNbO₃ on LaAl₀.₅Sc₀.₅O₃(001)", "structure": "perovskite", "substrate": "LaAl₀.₅Sc₀.₅O₃", "face": "(001)", "method": {"program": "dft", "version": "0.2.0 for most permittivities and relaxations of superlattices", "settings": "PAW at 520 eV. Each layer is relaxed in r²SCAN as a strained bulk crystal. Its band edges are those of a dielectric-dependent hybrid, which is PBE0 with its share of exact exchange set once to the inverse of the layer's electronic permittivity in r²SCAN. r²SCAN adds the shifts from a finer k-mesh and from spin–orbit coupling. The potentials at the atoms of an r²SCAN superlattice line up the two layers, whose middles are held while the interfaces relax, and the barriers are the mean of its two interfaces'."}, "check_against_measurements": {"summary": "The barrier for holes was compared with five measured junctions (Schafranek et al., 2011; Treske et al., 2015; Baniecki et al., 2017; Kim et al., 2019; Hoffmann et al., 2026), which are too few for a verdict. Two of the five are photoemission values that their authors think 0.3 and 0.4 eV too small, and two more junctions were left out since laboratories disagree. Its mean error was 0.58 eV in a value, more than the measured values' mean size of 0.34 eV, and 0.43 eV in a change between two junctions, which beats predicting no change (0.73 eV) only through one of the five. Two barriers calculated as 1.1 eV were measured as 0.16 and 0.30 eV, and one calculated as −0.54 eV as 0.15 eV. HSE06, which hadn't been chosen beforehand, did better on the same five, with 0.37 eV in a value and 0.16 eV in a change. The barrier for electrons did worse than predicting no change, with a mean error of 1.2 eV on six junctions, whose values were derived from valence offsets and gaps, or from tunnelling fits that their authors call underestimates (Kim et al., 2017 and 2019; Cho et al., 2021). Alloys and the gaps are unchecked.", "properties": {"barrier for holes": {"bar": "missed, with too few cases, an error in a change of 0.43 eV, against a bar of 0.35 and 0.73 for predicting no change, and an error in a value of 0.58 eV, against a bar of 0.17", "least_change_taken_as_resolved": "0.75 eV"}}, "failed": {"barrier for electrons": "an error in a change of 0.83 eV, against a bar of 0.13 and 0.27 for predicting no change"}}, "warnings": "An alloy is one small ordered cell, the interfaces are undoped, and the atoms don't vibrate. Whether a layer could be grown, or would relax its strain, separate or take another structure, is untested. Each bulk layer keeps a centre of inversion, so a ferroelectric is calculated unpolarised. The superlattice's free planes can polarise. In five junctions with a titanate, barring their moves in the plane changed the r²SCAN line-up by up to 0.05 eV. Relaxed in the DFT code's r²SCAN, eleven alloys' lattice constants lay from 0.1% below to 0.8% above the interpolated ones, so an alloy's strains can be out by that much. Two B cations in equal amounts are in rock-salt order, whose gap may be far from a random alloy's. The layers share an AO plane at one interface and a BO₂ plane at the other, and the barriers are the mean of the two. Those planes leave no charge even where the cations' valences differ, so any electron gas is left out.", "definitions": "The barrier for electrons is the second layer's conduction edge less the first's, and that for holes is the first's valence edge less the second's. Of the four methods, the last is the result, and the only one that the check against measurements speaks of. The substrate only sets the lattice in the plane. Strain is positive under tension, against a lattice that in an alloy is interpolated linearly between calculated ones.", "barriers_from_the_first_layer_into_the_second_eV": {"r²SCAN": {"electrons": -2.699, "holes": 0.235}, "HSE06": {"electrons": -2.831, "holes": 0.195}, "dielectric-dependent hybrid": {"electrons": -2.928, "holes": -0.043}, "that hybrid with spin–orbit coupling": {"electrons": -2.949, "holes": -0.039}}, "calculated_alignment": "between straddling and staggered, as one barrier is under 0.1 eV", "layers": [{"material": "LaAl₀.₅Sc₀.₅O₃", "is_an_ordered_model_of_an_alloy": true, "strains_along_the_cell_vectors_in_the_plane_percent": [0.0, 0.0], "principal_strains_in_the_plane_percent": [0.0, 0.0], "strain_along_the_growth_percent": 0.07, "mean_bonds_A": {"Al–O": 1.919, "Sc–O": 2.08}, "mean_B_O_B_angles_degrees": {"in the plane": 158.4, "across the plane": 156.2}, "electronic_permittivity_r2scan": 4.55, "share_of_exact_exchange": 0.22, "orbitals_of_the_edges_r2scan": {"valence": {"O 2p": 0.953, "La 5p": 0.021, "La 5d": 0.021}, "conduction": {"O 2p": 0.031, "Sc 3d": 0.364, "La 5d": 0.08, "La 4f": 0.521}}, "gap_eV": {"r²SCAN": 4.839, "HSE06": 5.918, "dielectric-dependent hybrid": 6.395, "that hybrid with spin–orbit coupling": 6.399}, "structure_before_relaxing_A": {"symbols": ["O", "O", "O", "O", "O", "O", "O", "O", "O", "O", "O", "O", "Al", "Sc", "Sc", "Al", "La", "La", "La", "La"], "cell": [[5.548, 0.0, 0.0], [0.0, 5.548, 0.0], [0.0, 0.0, 7.846]], "positions": [[1.2483, 1.5257, -0.196151], [4.0223, 1.2483, 0.196151], [1.5257, 4.2997, -0.196151], [4.2997, 4.0223, 0.196151], [0.277398, 0.0, 1.9615], [2.496602, 2.774, 1.9615], [1.2483, 1.5257, 4.119151], [4.0223, 1.2483, 3.726849], [1.5257, 4.2997, 4.119151], [4.2997, 4.0223, 3.726849], [-0.277398, 0.0, 5.8845], [3.051398, 2.774, 5.8845], [0.0, 0.0, 0.0], [2.774, 2.774, 0.0], [0.0, 0.0, 3.923], [2.774, 2.774, 3.923], [2.774, 0.0, 1.9615], [0.0, 2.774, 1.9615], [2.774, 0.0, 5.8845], [0.0, 2.774, 5.8845]]}, "structure_after_relaxing_A": {"symbols": ["O", "O", "O", "O", "O", "O", "O", "O", "O", "O", "O", "O", "Al", "Sc", "Sc", "Al", "La", "La", "La", "La"], "cell": [[5.548, 0.0, 0.0], [0.0, 5.548, 0.0], [0.038639, 0.0, 7.851215]], "positions": [[1.213009, 1.486229, 7.542552], [4.079433, 1.183917, 0.306341], [1.507206, 4.364083, 7.544874], [4.373629, 4.061771, 0.308663], [0.416712, 0.065029, 1.880535], [2.376608, 2.839029, 2.045072], [1.324752, 1.590083, 4.231948], [3.96769, 1.287771, 3.616944], [1.618948, 4.260229, 4.234271], [4.261886, 3.957917, 3.619267], [5.169927, -0.065029, 5.97068], [3.210031, 2.708971, 5.806143], [0.0, -0.0, 0.0], [2.774, 2.774, -0.0], [0.019319, -0.0, 3.925608], [2.793319, 2.774, 3.925608], [2.818776, -0.12662, 1.969348], [-0.025457, 2.64738, 1.95626], [2.767863, 0.12662, 5.881867], [0.064095, 2.90062, 5.894955]]}}, {"material": "NaNbO₃", "is_an_ordered_model_of_an_alloy": false, "strains_along_the_cell_vectors_in_the_plane_percent": [1.02, 1.02], "principal_strains_in_the_plane_percent": [1.02, 1.02], "strain_along_the_growth_percent": -0.25, "mean_bonds_A": {"Nb–O": 1.989}, "mean_B_O_B_angles_degrees": {"in the plane": 159.2, "across the plane": 156.6}, "electronic_permittivity_r2scan": 5.58, "share_of_exact_exchange": 0.179, "orbitals_of_the_edges_r2scan": {"valence": {"O 2p": 0.996}, "conduction": {"O 2p": 0.014, "Nb 4d": 0.986}}, "gap_eV": {"r²SCAN": 2.376, "HSE06": 3.282, "dielectric-dependent hybrid": 3.424, "that hybrid with spin–orbit coupling": 3.411}, "structure_before_relaxing_A": {"symbols": ["O", "O", "O", "O", "O", "O", "O", "O", "O", "O", "O", "O", "Nb", "Nb", "Nb", "Nb", "Na", "Na", "Na", "Na"], "cell": [[5.548, 0.0, 0.0], [0.0, 5.548, 0.0], [0.0, 0.0, 7.719866]], "positions": [[1.2483, 1.5257, -0.192993], [4.0223, 1.2483, 0.192993], [1.5257, 4.2997, -0.192993], [4.2997, 4.0223, 0.192993], [0.277405, 0.0, 1.929966], [2.496595, 2.774, 1.929966], [1.2483, 1.5257, 4.052926], [4.0223, 1.2483, 3.66694], [1.5257, 4.2997, 4.052926], [4.2997, 4.0223, 3.66694], [-0.277405, 0.0, 5.789899], [3.051405, 2.774, 5.789899], [0.0, 0.0, 0.0], [2.774, 2.774, 0.0], [0.0, 0.0, 3.859933], [2.774, 2.774, 3.859933], [2.774, 0.0, 1.929966], [0.0, 2.774, 1.929966], [2.774, 0.0, 5.789899], [0.0, 2.774, 5.789899]]}, "structure_after_relaxing_A": {"symbols": ["O", "O", "O", "O", "O", "O", "O", "O", "O", "O", "O", "O", "Nb", "Nb", "Nb", "Nb", "Na", "Na", "Na", "Na"], "cell": [[5.548, 0.0, 0.0], [0.0, 5.548, 0.0], [0.0, 0.0, 7.747774]], "positions": [[1.229062, 1.54304, 7.46467], [4.003062, 1.23096, 0.283104], [1.544938, 4.31704, 7.46467], [4.318938, 4.00496, 0.283104], [0.396631, 0.063722, 1.936943], [2.377369, 2.837722, 1.936943], [1.229062, 1.54304, 4.156991], [4.003062, 1.23096, 3.590783], [1.544938, 4.31704, 4.156991], [4.318938, 4.00496, 3.590783], [5.151369, -0.063722, 5.81083], [3.170631, 2.710278, 5.81083], [0.0, 0.0, 0.0], [2.774, 2.774, 0.0], [0.0, 0.0, 3.873887], [2.774, 2.774, 3.873887], [2.805272, -0.117084, 1.936943], [-0.031272, 2.656916, 1.936943], [2.742728, 0.117084, 5.81083], [0.031272, 2.891084, 5.81083]]}}], "superlattice": {"thicknesses_A": {"LaAl₀.₅Sc₀.₅O₃": 21.6, "NaNbO₃": 25.2}, "atoms_held": [1, 3, 6, 8, 11, 14, 17, 20, 23, 26, 29, 31, 34, 36, 39, 42, 45, 48, 51, 53, 56, 59, 63, 66, 70, 73, 76, 79, 82, 85, 89, 92, 95, 98, 102, 105, 108, 111, 115, 118], "structure_before_relaxing_A": {"symbols": ["O", "O", "O", "O", "O", "O", "O", "O", "O", "O", "O", "O", "O", "O", "O", "O", "O", "O", "O", "O", "O", "O", "O", "O", "O", "O", "O", "O", "O", "O", "O", "O", "O", "Al", "Al", "Al", "Sc", "Sc", "Sc", "Sc", "Sc", "Al", "Al", "Al", "La", "La", "La", "La", "La", "La", "La", "La", "La", "La", "La", "O", "O", "O", "O", "O", "O", "O", "O", "O", "O", "O", "O", "O", "O", "O", "O", "O", "O", "O", "O", "O", "O", "O", "O", "O", "O", "O", "O", "O", "O", "O", "O", "O", "O", "O", "O", "O", "O", "O", "Nb", "Nb", "Nb", "Nb", "Nb", "Nb", "Nb", "Nb", "Nb", "Nb", "Nb", "Nb", "Nb", "Na", "Na", "Na", "Na", "Na", "Na", "Na", "Na", "Na", "Na", "Na", "Na", "Na"], "cell": [[5.548, 0.0, 0.0], [0.0, 5.548, 0.0], [0.106257, 0.0, 46.771107]], "positions": [[1.280628, 1.486229, 46.462444], [1.213009, 1.486229, 7.542552], [1.251648, 1.486229, 15.393767], [4.118072, 1.183917, 8.157556], [4.156711, 1.183917, 16.008771], [1.574824, 4.364083, 46.464766], [1.507206, 4.364083, 7.544874], [1.545845, 4.364083, 15.396089], [4.412268, 4.061771, 8.159878], [4.450907, 4.061771, 16.011093], [0.416712, 0.065029, 1.880535], [0.455351, 0.065029, 9.73175], [0.49399, 0.065029, 17.582965], [2.376608, 2.839029, 2.045072], [2.415247, 2.839029, 9.896287], [2.453886, 2.839029, 17.747502], [1.324752, 1.590083, 4.231948], [1.363391, 1.590083, 12.083163], [1.40203, 1.590083, 19.934378], [3.96769, 1.287771, 3.616944], [4.006329, 1.287771, 11.468159], [4.044968, 1.287771, 19.319374], [1.618948, 4.260229, 4.234271], [1.657587, 4.260229, 12.085486], [1.696226, 4.260229, 19.936701], [4.261886, 3.957917, 3.619267], [4.300525, 3.957917, 11.470482], [4.339164, 3.957917, 19.321697], [5.169927, 5.482971, 5.97068], [5.208566, 5.482971, 13.821895], [3.210031, 2.708971, 5.806143], [3.24867, 2.708971, 13.657358], [3.287309, 2.708971, 21.508573], [0.0, 0.0, -0.0], [0.038639, 0.0, 7.851215], [0.077278, 0.0, 15.70243], [2.812639, 2.774, 7.851215], [2.851278, 2.774, 15.70243], [0.019319, 0.0, 3.925608], [0.057958, 0.0, 11.776823], [0.096597, 0.0, 19.628038], [2.793319, 2.774, 3.925608], [2.831958, 2.774, 11.776823], [2.870597, 2.774, 19.628038], [2.818776, 5.42138, 1.969348], [2.857415, 5.42138, 9.820563], [2.896054, 5.42138, 17.671778], [5.522543, 2.64738, 1.95626], [5.561182, 2.64738, 9.807475], [0.051821, 2.64738, 17.65869], [2.767863, 0.12662, 5.881867], [2.806502, 0.12662, 13.733082], [0.064095, 2.90062, 5.894955], [0.102734, 2.90062, 13.74617], [0.141373, 2.90062, 21.597385], [1.335319, 1.54304, 23.244681], [1.335319, 1.54304, 30.992455], [1.335319, 1.54304, 38.740229], [4.109319, 1.23096, 23.810889], [4.109319, 1.23096, 31.558663], [4.109319, 1.23096, 39.306437], [4.003062, 1.23096, 0.283104], [1.651195, 4.31704, 23.244681], [1.651195, 4.31704, 30.992455], [1.651195, 4.31704, 38.740229], [4.425195, 4.00496, 23.810889], [4.425195, 4.00496, 31.558663], [4.425195, 4.00496, 39.306437], [4.318938, 4.00496, 0.283104], [0.502888, 0.063722, 25.464728], [0.502888, 0.063722, 33.212502], [0.502888, 0.063722, 40.960276], [2.483626, 2.837722, 25.464728], [2.483626, 2.837722, 33.212502], [2.483626, 2.837722, 40.960276], [1.335319, 1.54304, 27.684776], [1.335319, 1.54304, 35.43255], [1.335319, 1.54304, 43.180324], [4.109319, 1.23096, 27.118568], [4.109319, 1.23096, 34.866342], [4.109319, 1.23096, 42.614116], [1.651195, 4.31704, 27.684776], [1.651195, 4.31704, 35.43255], [1.651195, 4.31704, 43.180324], [4.425195, 4.00496, 27.118568], [4.425195, 4.00496, 34.866342], [4.425195, 4.00496, 42.614116], [5.257626, 5.484278, 21.590841], [5.257626, 5.484278, 29.338615], [5.257626, 5.484278, 37.086389], [5.257626, 5.484278, 44.834163], [3.276888, 2.710278, 29.338615], [3.276888, 2.710278, 37.086389], [3.276888, 2.710278, 44.834163], [0.106257, 0.0, 23.527785], [0.106257, 0.0, 31.275559], [0.106257, 0.0, 39.023333], [2.880257, 2.774, 23.527785], [2.880257, 2.774, 31.275559], [2.880257, 2.774, 39.023333], [2.774, 2.774, 0.0], [0.106257, 0.0, 27.401672], [0.106257, 0.0, 35.149446], [0.106257, 0.0, 42.89722], [2.880257, 2.774, 27.401672], [2.880257, 2.774, 35.149446], [2.880257, 2.774, 42.89722], [2.911529, 5.430916, 25.464728], [2.911529, 5.430916, 33.212502], [2.911529, 5.430916, 40.960276], [0.074985, 2.656916, 25.464728], [5.622985, 2.656916, 33.212502], [5.622985, 2.656916, 40.960276], [2.848985, 0.117084, 21.590841], [2.848985, 0.117084, 29.338615], [2.848985, 0.117084, 37.086389], [2.848985, 0.117084, 44.834163], [0.137529, 2.891084, 29.338615], [0.137529, 2.891084, 37.086389], [0.137529, 2.891084, 44.834163]]}, "structure_after_relaxing_A": {"symbols": ["O", "O", "O", "O", "O", "O", "O", "O", "O", "O", "O", "O", "O", "O", "O", "O", "O", "O", "O", "O", "O", "O", "O", "O", "O", "O", "O", "O", "O", "O", "O", "O", "O", "Al", "Al", "Al", "Sc", "Sc", "Sc", "Sc", "Sc", "Al", "Al", "Al", "La", "La", "La", "La", "La", "La", "La", "La", "La", "La", "La", "O", "O", "O", "O", "O", "O", "O", "O", "O", "O", "O", "O", "O", "O", "O", "O", "O", "O", "O", "O", "O", "O", "O", "O", "O", "O", "O", "O", "O", "O", "O", "O", "O", "O", "O", "O", "O", "O", "O", "Nb", "Nb", "Nb", "Nb", "Nb", "Nb", "Nb", "Nb", "Nb", "Nb", "Nb", "Nb", "Nb", "Na", "Na", "Na", "Na", "Na", "Na", "Na", "Na", "Na", "Na", "Na", "Na", "Na"], "cell": [[5.548, 0.0, 0.0], [0.0, 5.548, 0.0], [0.106257, 0.0, 46.771107]], "positions": [[1.498924, 1.334339, 46.630807], [1.213009, 1.486229, 7.542552], [1.240703, 1.494644, 15.394463], [4.118072, 1.183917, 8.157556], [4.146629, 1.176695, 16.010484], [1.471908, 4.132203, 46.640107], [1.507206, 4.364083, 7.544874], [1.54448, 4.367019, 15.381596], [4.412268, 4.061771, 8.159878], [4.451487, 4.062521, 15.997527], [0.352999, 0.006454, 1.87179], [0.455351, 0.065029, 9.73175], [0.48771, 0.044531, 17.572126], [2.428178, 2.793305, 2.003119], [2.415247, 2.839029, 9.896287], [2.475634, 2.852073, 17.725212], [1.30312, 1.611426, 4.190949], [1.363391, 1.590083, 12.083163], [1.398586, 1.588685, 19.844986], [3.943884, 1.273931, 3.627412], [4.006329, 1.287771, 11.468159], [4.105142, 1.357022, 19.301372], [1.632545, 4.272951, 4.185449], [1.657587, 4.260229, 12.085486], [1.631419, 4.190311, 19.90321], [4.269747, 3.940263, 3.625762], [4.300525, 3.957917, 11.470482], [4.324437, 3.960182, 19.36902], [5.174063, 5.479635, 5.963607], [5.208566, 5.482971, 13.821895], [3.195317, 2.709533, 5.799991], [3.24867, 2.708971, 13.657358], [3.22649, 2.642371, 21.60733], [-0.002989, -0.038403, -0.010782], [0.038639, 0.0, 7.851215], [0.073669, -0.000346, 15.698282], [2.812639, 2.774, 7.851215], [2.853691, 2.780388, 15.699065], [0.002468, 0.008097, 3.912729], [0.057958, 0.0, 11.776823], [0.117305, 0.008009, 19.600591], [2.799395, 2.775511, 3.921851], [2.831958, 2.774, 11.776823], [2.851456, 2.763263, 19.592407], [2.781833, 5.470879, 1.946846], [2.857415, 5.42138, 9.820563], [2.902962, 5.438398, 17.716247], [5.519935, 2.712001, 1.941723], [5.561182, 2.64738, 9.807475], [0.060166, 2.661023, 17.637227], [2.763755, 0.12687, 5.87657], [2.806502, 0.12662, 13.733082], [0.061048, 2.90441, 5.893506], [0.102734, 2.90062, 13.74617], [0.142257, 2.902492, 21.381697], [1.238075, 1.582007, 23.278983], [1.335319, 1.54304, 30.992455], [1.29983, 1.552903, 38.754036], [4.026653, 1.128401, 23.880519], [4.109319, 1.23096, 31.558663], [4.053585, 1.172719, 39.312951], [4.177391, 1.34943, 0.343836], [1.66556, 4.292068, 23.187207], [1.651195, 4.31704, 30.992455], [1.684704, 4.318126, 38.756322], [4.52283, 3.852194, 23.751412], [4.425195, 4.00496, 31.558663], [4.454947, 3.937225, 39.309832], [4.178014, 4.148185, 0.352389], [0.511341, 0.035334, 25.479474], [0.502888, 0.063722, 33.212502], [0.458859, 0.071291, 40.981402], [2.500804, 2.906229, 25.469187], [2.483626, 2.837722, 33.212502], [2.487568, 2.845893, 40.97328], [1.289415, 1.599302, 27.654493], [1.335319, 1.54304, 35.43255], [1.292385, 1.607215, 43.186554], [4.064723, 1.20622, 27.108879], [4.109319, 1.23096, 34.866342], [4.064606, 1.221466, 42.679453], [1.691341, 4.372168, 27.707396], [1.651195, 4.31704, 35.43255], [1.692228, 4.371483, 43.184014], [4.468337, 3.97898, 27.135067], [4.425195, 4.00496, 34.866342], [4.449027, 3.995136, 42.673908], [5.244528, 5.500835, 21.673598], [5.255354, 5.518027, 29.337939], [5.257626, 5.484278, 37.086389], [5.333018, 5.513895, 44.912863], [3.268585, 2.717779, 29.334221], [3.276888, 2.710278, 37.086389], [3.259999, 2.769754, 44.853252], [0.017757, 0.073868, 23.56242], [0.106257, 0.0, 31.275559], [0.08545, 0.124544, 39.082416], [2.87235, 2.847222, 23.499764], [2.880257, 2.774, 31.275559], [2.905934, 2.890961, 38.991135], [2.724283, 2.737781, -0.088149], [0.134268, -0.150999, 27.416658], [0.106257, 0.0, 35.149446], [0.107901, -0.134614, 43.03559], [2.860675, 2.627676, 27.393716], [2.880257, 2.774, 35.149446], [2.834418, 2.647028, 42.840612], [2.870906, 5.362809, 25.556553], [2.911529, 5.430916, 33.212502], [2.884951, 5.413451, 41.006188], [0.092528, 2.598943, 25.528829], [5.622985, 2.656916, 33.212502], [5.626585, 2.65571, 41.011406], [2.836544, 0.144976, 21.357903], [2.879386, 0.051465, 29.389404], [2.848985, 0.117084, 37.086389], [2.887925, -0.04884, 44.893509], [0.110029, 2.807911, 29.374767], [0.137529, 2.891084, 37.086389], [0.081069, 2.712032, 44.901013]]}}, "run_times": ["r²SCAN relaxation of a strained layer in the DFT code, 4 runs (20 atoms): 24 to 52 s each on 16 vCPUs (AMD EPYC).", "r²SCAN bands and permittivity of a strained layer in the DFT code, 2 runs (20 atoms): 53 to 118 s each on 16 vCPUs (AMD EPYC).", "r²SCAN, HSE06, dielectric-dependent hybrid and spin–orbit levels of a strained layer in the DFT code, 2 runs (20 atoms): 89 to 181 s each on 16 vCPUs (AMD EPYC, Intel Xeon).", "r²SCAN relaxation of the superlattice (120 atoms): 708 s on 16 vCPUs (Intel Xeon)."]}